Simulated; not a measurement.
{"formula": "Ba2MgPtAu", "space_group": "P4/nmm", "property": "electric field gradients and quadrupole couplings", "method": {"name": "r²SCAN", "program": "dft", "known_error": "These runs use's own PAW data, which differ from the ground state's."}, "notes": ["The gradients are for atoms at rest. Vzz is the tensor's principal value of largest size. A coupling is the size of eQVzz/h, for the isotope's tabulated quadrupole moment Q (Stone, IAEA, INDC(NDS)-0833, 2021). A site's number counts its element's sites in the structure's order.", "Spin–orbit coupling is left out, which can move the gradients at and beside Pt and Au. In our tests it moved some heavy elements' by next to nothing, and Bi's in Bi₂Se₃ by over half.", "We haven't compared a gradient at Pt with measurement, so the known error doesn't cover it."], "caution": "Some of these results are doubtful; see the notes after them.", "structure": {"origin_choice": 2, "cell": {"a": 4.508, "c": 15.67}, "sites": [["Ba", "2c", 0.25, 0.25, 0.1973], ["Ba", "2c", 0.25, 0.25, 0.5955], ["Mg", "2a", 0.75, 0.25, 0], ["Pt", "2c", 0.25, 0.25, 0.3913], ["Au", "2c", 0.25, 0.25, 0.8974]], "relaxed_in": "r²SCAN", "starting_structure": "a calculated one from the Alexandria database"}, "values": {"sites": {"Ba1": {"Vzz_1e21_V_per_m2": -3.17, "asymmetry": 0.0, "isotope": "137Ba", "quadrupole_coupling_size_MHz": 18.1, "highest_NQR_line_MHz": 9.05}, "Ba2": {"Vzz_1e21_V_per_m2": 6.94, "asymmetry": 0.0, "isotope": "137Ba", "quadrupole_coupling_size_MHz": 39.6, "highest_NQR_line_MHz": 19.8}, "Mg": {"Vzz_1e21_V_per_m2": null}, "Pt": {"Vzz_1e21_V_per_m2": 6.64, "asymmetry": 0.0}, "Au": {"Vzz_1e21_V_per_m2": -4.98, "asymmetry": 0.0, "Vzz_axis": "along c", "isotope": "197Au", "quadrupole_coupling_size_MHz": 65.9, "highest_NQR_line_MHz": 32.9}}}, "ground_state": {"method": "r²SCAN", "program": "dft", "energy_above_hull_meV_per_atom": 57, "magnetic_order": "none"}, "notes_on_the_results": {"notes": ["In 10²¹ V/m², Vzz comes out as +0.17 (asymmetry 0.00) at Mg. That isn't given as a value, since it changes much with the k-points.", "By Löwdin's projections in the DFT code, Au's d orbitals hold 9.79 electrons, and dxy + dx²−y² − (dxz + dyz)/2 − dz² is −0.01, with z along the axis of Vzz. These counts move charge from anions to cations, so they compare only between sites with like neighbours, and to about 0.03 electron. A positive imbalance makes Vzz more positive, but uneven p orbitals, which aren't counted, often outweigh it.", "The gradient at Pt is what is left of large parts that cancel.", "The gradient at Au is less sure than the known error says. Those of linear gold(I) were 11 to 38% too small, and those of square-planar gold(III) up to 1.9 mm/s off, most of all where the measured one is near zero.", "At Ba1, Ba2 and Pt, a coarser mesh of k-points may change the gradient by up to a quarter, or by 0.04 × 10²¹ V/m² where it is small."]}, "run_times": {"this_property": ["r²SCAN single point with electric field gradients (10 atoms, 1,296 k-points): 63 s on 4 vCPUs (Intel Xeon).", "r²SCAN single point with electric field gradients on a coarser k-mesh as a check (10 atoms, 588 k-points): 64 s on 4 vCPUs (Intel Xeon).", "r²SCAN single point (10 atoms, 288 k-points): 60 s on 4 vCPUs (Intel Xeon).", "Together these used 12 vCPU-minutes."]}}